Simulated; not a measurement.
{"formula": "Ca2CrTaO6", "space_group": "P2_1/c", "property": "refractive index and optical absorption", "method": {"name": "r²SCAN+U by independent particles, moved to HSE06's gap, without excitons, local fields, phonons or spin–orbit coupling", "program": "dft", "known_error": "We have no test on magnets, and in our tests on 54 other crystals with direct gaps over 1.2 eV, it missed the refractive index measured below the gap by 3% on average."}, "notes": ["In a magnet one shift for all transitions is crude, and those within an ion's own shell, which colour many such crystals, are missing.", "The onsets share the error of HSE06's gap. In our tests on 44 magnetic insulators of 3d metals, HSE06 missed the measured gap, mostly an edge of absorption, by 0.7 eV on average, and was usually too wide.", "Coordinates of k are in the reciprocal axes of the conventional cell.", "The remaining notes are on the crystal's structure and ground state.", "In our tests on oxides, the gap in r²SCAN with a U missed measured ones by 0.5 eV on average, and was about as often too wide as too narrow.", "r²SCAN+U can choose the wrong magnetic order, or give one to a crystal that really has none."], "caution": "The crystal's structure or ground state is in some doubt; see the notes after the results.", "values": {"refractive_index_at_long_wavelengths": 2.07, "electronic_permittivity": 4.28, "refractive_index_at_589_nm": 2.12, "birefringence_at_long_wavelengths": 0.008, "birefringence_at_589_nm": 0.009, "abbe_number": 32, "onset_of_direct_absorption_at_1_per_μm_eV": 4.67, "onset_above_band_gap_eV": 0.5, "onset_of_direct_absorption_at_10_per_μm_eV": 5.29, "direct_absorption_at_589_nm_per_μm": 0, "efficiency_of_an_ideal_solar_cell_0.5_μm_thick_by_direct_absorption_percent": 0.0}, "structure": {"cell": {"a": 5.406, "b": 5.517, "c": 9.393, "beta": 124.93}, "sites": [["Ca", "4e", 0.2383, 0.0454, 0.7486], ["Cr", "2a", 0, 0, 0], ["Ta", "2d", 0.5, 0, 0.5], ["O", "4e", 0.1639, 0.2067, 0.4574], ["O", "4e", 0.2495, 0.7088, 0.455], ["O", "4e", 0.3343, 0.0235, 0.2503]], "relaxed_in": "r²SCAN+U (U = 1 eV on Cr)", "starting_structure": "a calculated one from the Materials Project"}, "ground_state": {"method": "r²SCAN+U", "program": "dft", "energy_above_hull_meV_per_atom": 0, "magnetic_order": "antiferromagnetic"}, "notes_on_the_results": {"notes": ["Every transition is moved up by 1.36 eV, which makes the least direct gap 4.27 eV, as in HSE06. The band gap in HSE06 is 4.18 eV, and without phonons nothing is absorbed between the two.", "The transition across r²SCAN+U's least direct gap, at the zone-boundary point k = (0.5, 0.5, −0.5), is forbidden or nearly so: its Kane energy 2|p|²/m is under 0.01 eV. The first transition at that point whose mean Kane energy is 1 eV or more lies 1.56 eV higher.", "Direct absorption that is under 1 per μm, but can still matter in a thick piece, begins at the least direct gap of 4.27 eV.", "Some polarisation reaches 1 per μm at 4.62 eV, and at 4.75 eV all of them do, a spread of 0.13 eV. The first polarisation lies along b and the last at 17° from c, 90° apart.", "Up to 11 eV, the mean ε₂, smoothed, has peaks of 6.7 at 7.3 eV and 4.2 at 10.3 eV.", "The remaining notes are on the crystal's structure and ground state.", "Learned potentials relaxed some other structures of this formula and put them higher, and DFT didn't calculate them, so one may still be lower."]}, "run_times": {"this_property": ["HSE06 single point with band energies (20 atoms, 36 k-points, bands at 8 k-points, spin-polarised): 73 s on 16 vCPUs (AMD EPYC).", "r²SCAN+U single point with independent-particle optics, 2 runs (20 atoms, 200 k-points, spin-polarised): 65 s (1 k-point for the optics, 70 empty bands) and 29 min (94 empty bands) on 16 vCPUs (AMD EPYC).", "Together these used 8.4 vCPU-hours."]}}